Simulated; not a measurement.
{"material": "LaIr₂ on AlGaAs₂(001)", "family": "metallic compounds on III–V and II–VI semiconductors", "design": {"semiconductor": "AlGaAs2", "face": "(001)", "contact": "LaIr2"}, "name": "LaIr₂ on AlGaAs₂(001)", "semiconductor": "AlGaAs2", "semiconductor_face": "(001)", "contact": "LaIr2", "contact_structure": "relaxed from COD 2310884", "contact_space_group": "Fd-3m", "spin": "none, so any magnetic order is left out", "terminating_element": null, "segregated_element": null, "method": "Periodic cells of alternating semiconductor and contact, each with two interfaces and its own orientation of the contact, which takes the strain. The learned potential PET-MAD chose each cell's endings and arrangement. Our DFT code then relaxed all but the semiconductor's middle in r²SCAN (PAW, 480 eV). A barrier joins r²SCAN's Fermi level to the bulk's HSE06 band edges through the electrostatic potential in that middle, with spin–orbit coupling in the valence edge. It and the interface energy are means of the cell's two interfaces. The interface energy is against the bulk semiconductor and the strained contact, whose strain energy is the learned potential's, at the chemical potentials given, which are in the middle of any range that is left free, and against the pure element for any added atoms. That with no reservoir has each cell at the potentials that favour it least, of those that the two crystals allow with the difference between the two mixed elements held as given. A relaxation has settled once its forces are under 0.12 eV/Å and the next step promises under 0.03 eV, or once they are under 0.35 eV/Å and two steps have gained under 0.03 eV.", "check_against_measurements": {"summary": "This method failed its comparison with measurements on such contacts. Against 47 published barriers of cleanly laid contacts on III–V crystals, nearly all pure metals and two on an antimony-covered face, it was 0.30 eV off (root mean square), and 0.19 eV too low on average. The difference between two contacts on one crystal was 0.22 eV off, which is worse than the 0.17 eV of predicting none, though the difference between two semiconductors under one metal did beat that. These compounds, the ordered alloys and interface energies are unchecked. So these values are this method's, and aren't known to be a real contact's.", "properties": {}}, "notes": ["arsenic's chemical potential is against its layers as r²SCAN relaxed them, which lie much further apart than in grey arsenic", "every interface is clean and at 0 K; the search lets the outer 3 to 4 Å of each crystal mix, which for a reactive metal can take up most or all of the contact, as that may be only 11 Å thick", "the search is short and can miss the lowest arrangement, and the barriers have no image lowering or band bending", "the k-mesh is shifted to leave out the zone's centre, so states at a band's very edge aren't sampled; a negative barrier means that the Fermi level lies in the band, and its size is rough", "VASP supplied the band edges' small steps from the k-mesh to the true extrema, and the spin–orbit shift", "the two mixed elements' chemical potentials differ as the energies of formation of AlAs and GaAs do, or as nearly as the contact allows", "AlGaAs₂ is an ordered crystal, which stands for the alloy with equal parts", "a parent compound's calculated gap is 0.2 to 0.4 eV too narrow, so this crystal's is probably narrower than the real alloy's"], "caution": "Some of these results are doubtful; see the notes after them.", "electron_barrier_eV": 0.64, "hole_barrier_eV": 1.1, "hse06_band_gap_eV": 1.74, "interface_energy_J_per_m2": 0.31, "interface_energy_with_no_reservoir_J_per_m2": 1.09, "values_are": "means over the cells", "cells_without_a_result": 0, "barrier_standard_error_eV": 0.16, "barrier_standard_error_is": "from these cells' scatter", "chemical_potentials_against_the_elements_eV": {"Al": -0.79, "Ga": -0.45, "As": -0.45, "La": -1.18, "Ir": -0.59}, "cells": [{"contact_face": "(100)", "contact_strains_percent": [4.2, 4.2], "area_angstrom2": 64.5, "formula": "Al16As36Ga16Ir31La20", "electron_barrier_eV": 0.63, "hole_barrier_eV": 1.11, "interface_energy_J_per_m2": 0.26, "rough_electron_barriers_at_the_semiconductors_upper_and_lower_faces_from_the_field_in_its_middle_eV": [0.51, 0.75], "k_mesh": [4, 4, 1], "largest_force_eV_per_angstrom": 0.087, "relaxation_settled": true, "thickest_mixed_layer_angstrom": 3.4, "contact_atoms": 51, "contact_atoms_over_3.6_angstrom_from_the_semiconductors": 30, "structure_from_the_learned_potential": {"lattice_angstrom": [[8.029, 0.0, 0.0], [0.0, 8.029, 0.0], [-1.22, 1.145, 39.961]], "species": ["Ir", "Ir", "Ir", "Ir", "La", "La", "As", "Ir", "Ir", "Ir", "La", "La", "As", "As", "Al", "Al", "As", "La", "Al", "Al", "As", "As", "As", "As", "Ga", "Ga", "Ga", "Ga", "As", "As", "As", "As", "Al", "Al", "Al", "Al", "As", "As", "As", "As", "Ga", "Ga", "Ga", "Ga", "As", "As", "As", "As", "Al", "Al", "Al", "Al", "As", "As", "As", "As", "Ga", "Ga", "Ga", "Ga", "As", "As", "As", "As", "Al", "Al", "Al", "Al", "As", "As", "As", "As", "Ga", "Ga", "Ga", "Ga", "La", "La", "As", "As", "As", "As", "La", "Ir", "Ir", "Ir", "Ir", "La", "La", "Ir", "Ir", "Ir", "Ir", "La", "La", "Ir", "Ir", "Ir", "Ir", "La", "La", "Ir", "Ir", "Ir", "Ir", "La", "La", "Ir", "Ir", "Ir", "Ir", "La", "La", "Ir", "Ir", "Ir", "Ir", "La", "La"], "cartesian_positions_angstrom": [[7.261, 3.005, -15.119], [5.108, 5.052, -15.063], [1.184, 1.026, -15.04], [3.143, 7.043, -15.02], [2.178, 3.998, -14.383], [6.127, 7.985, -14.259], [5.568, 3.26, -13.365], [1.028, 7.058, -13.226], [3.084, 0.786, -12.969], [6.915, 5.232, -12.831], [0.213, 2.034, -12.297], [3.97, 6.067, -12.22], [1.039, 4.878, -11.697], [3.24, 3.015, -11.599], [5.018, 1.163, -11.363], [7.223, 7.065, -11.236], [1.859, 8.016, -10.921], [6.062, 4.019, -10.009], [1.826, 5.963, -9.58], [2.189, 2.04, -9.552], [4.043, 5.867, -8.626], [-0.021, 2.177, -8.6], [7.71, 6.25, -8.567], [4.336, 1.778, -8.543], [4.019, 3.896, -7.122], [4.068, 7.878, -7.085], [7.985, 0.166, -7.098], [-0.009, 4.108, -7.084], [6.031, -0.005, -5.637], [6.011, 4.017, -5.672], [2.008, -0.002, -5.721], [2.014, 4.02, -5.697], [6.022, 6.022, -4.256], [6.022, 2.007, -4.256], [2.007, 6.022, -4.256], [2.007, 2.007, -4.256], [0.0, 6.022, -2.844], [0.0, 2.007, -2.844], [4.015, 6.022, -2.844], [4.015, 2.007, -2.844], [0.0, 0.0, -1.422], [0.0, 4.015, -1.422], [4.015, 0.0, -1.422], [4.015, 4.015, -1.422], [6.022, 0.0, 0.0], [6.022, 4.015, 0.0], [2.007, 0.0, 0.0], [2.007, 4.015, 0.0], [6.022, 6.022, 1.411], [6.022, 2.007, 1.411], [2.007, 6.022, 1.411], [2.007, 2.007, 1.411], [0.0, 6.022, 2.822], [0.0, 2.007, 2.822], [4.015, 6.022, 2.822], [4.015, 2.007, 2.822], [0.0, 0.0, 4.245], [0.0, 4.015, 4.245], [4.015, 0.0, 4.245], [4.015, 4.015, 4.245], [6.025, 0.032, 5.661], [6.027, 4.044, 5.697], [2.0, -0.039, 5.731], [2.008, 3.963, 5.64], [6.011, 2.016, 7.075], [2.019, 5.906, 7.076], [6.037, 6.09, 7.075], [1.95, 2.012, 7.1], [4.03, 6.064, 8.492], [0.012, 5.919, 8.512], [4.003, 2.091, 8.529], [7.959, 2.014, 8.601], [0.881, 7.857, 9.634], [4.73, 4.174, 9.829], [3.523, 8.001, 9.909], [7.295, 4.166, 10.067], [1.912, 2.377, 10.926], [5.798, 1.714, 11.566], [6.139, 6.59, 12.077], [0.244, 0.019, 12.081], [3.914, 4.102, 12.263], [7.874, 3.874, 12.648], [3.0, 7.046, 13.017], [-0.053, 6.062, 13.708], [1.966, 4.183, 13.789], [3.985, 2.101, 13.847], [5.876, 0.041, 14.009], [0.768, 1.442, 14.722], [5.318, 4.866, 14.786], [3.874, 0.135, 15.669], [2.008, 6.171, 15.659], [5.926, 2.066, 15.788], [0.07, 4.233, 15.795], [7.048, 7.167, 16.628], [2.988, 3.174, 16.632], [-0.029, 2.153, 17.531], [3.988, 6.132, 17.492], [1.933, 0.18, 17.488], [6.013, 4.166, 17.574], [1.011, 5.194, 18.484], [4.947, 1.103, 18.457], [-0.036, 0.156, 19.395], [3.982, 4.178, 19.379], [1.971, 2.124, 19.394], [5.964, 6.182, 19.375], [2.961, 7.187, 20.315], [6.979, 3.153, 20.253], [3.971, 2.158, 21.217], [-0.061, 6.168, 21.201], [5.974, 0.146, 21.226], [1.981, 4.145, 21.21], [4.965, 5.16, 22.096], [0.911, 1.128, 22.133], [3.959, 0.152, 23.079], [-0.02, 4.144, 23.002], [5.99, 2.165, 23.065], [1.965, 6.189, 23.025], [6.905, 7.14, 23.946], [2.963, 3.122, 23.876]]}, "structure_relaxed_in_r2scan": {"lattice_angstrom": [[8.029, 0.0, 0.0], [0.0, 8.029, 0.0], [-1.262, 1.148, 40.032]], "species": ["Ir", "Ir", "Ir", "Ir", "La", "La", "As", "Ir", "Ir", "Ir", "La", "La", "As", "As", "Al", "Al", "As", "La", "Al", "Al", "As", "As", "As", "As", "Ga", "Ga", "Ga", "Ga", "As", "As", "As", "As", "Al", "Al", "Al", "Al", "As", "As", "As", "As", "Ga", "Ga", "Ga", "Ga", "As", "As", "As", "As", "Al", "Al", "Al", "Al", "As", "As", "As", "As", "Ga", "Ga", "Ga", "Ga", "As", "As", "As", "As", "Al", "Al", "Al", "Al", "As", "As", "As", "As", "Ga", "Ga", "Ga", "Ga", "La", "La", "As", "As", "As", "As", "La", "Ir", "Ir", "Ir", "Ir", "La", "La", "Ir", "Ir", "Ir", "Ir", "La", "La", "Ir", "Ir", "Ir", "Ir", "La", "La", "Ir", "Ir", "Ir", "Ir", "La", "La", "Ir", "Ir", "Ir", "Ir", "La", "La", "Ir", "Ir", "Ir", "Ir", "La", "La"], "cartesian_positions_angstrom": [[7.319, 2.984, -15.195], [5.134, 5.106, -15.096], [1.203, 1.012, -15.102], [3.207, 7.072, -15.109], [2.261, 3.954, -14.381], [6.182, 7.942, -14.325], [5.606, 3.264, -13.494], [1.049, 6.912, -13.395], [3.008, 0.75, -13.033], [6.902, 5.2, -12.828], [0.243, 2.038, -12.366], [3.968, 6.076, -12.237], [1.061, 4.883, -11.761], [3.236, 2.963, -11.61], [5.079, 1.203, -11.611], [7.281, 7.111, -11.337], [1.805, 8.028, -10.923], [6.026, 3.97, -10.058], [1.804, 5.95, -9.601], [2.218, 2.009, -9.531], [4.037, 5.881, -8.64], [-0.018, 2.17, -8.604], [7.693, 6.194, -8.553], [4.345, 1.857, -8.454], [4.001, 3.917, -7.092], [4.052, 7.9, -7.098], [7.989, 0.142, -7.129], [-0.025, 4.098, -7.082], [6.031, -0.008, -5.644], [6.004, 4.024, -5.649], [1.999, -0.006, -5.713], [1.996, 4.027, -5.676], [6.022, 6.022, -4.256], [6.022, 2.007, -4.256], [2.007, 6.022, -4.256], [2.007, 2.007, -4.256], [0.0, 6.022, -2.844], [0.0, 2.007, -2.844], [4.015, 6.022, -2.844], [4.015, 2.007, -2.844], [0.0, 0.0, -1.422], [0.0, 4.015, -1.422], [4.015, 0.0, -1.422], [4.015, 4.015, -1.422], [6.022, 0.0, 0.0], [6.022, 4.015, 0.0], [2.007, 0.0, 0.0], [2.007, 4.015, 0.0], [6.022, 6.022, 1.411], [6.022, 2.007, 1.411], [2.007, 6.022, 1.411], [2.007, 2.007, 1.411], [0.0, 6.022, 2.822], [0.0, 2.007, 2.822], [4.015, 6.022, 2.822], [4.015, 2.007, 2.822], [0.0, 0.0, 4.245], [0.0, 4.015, 4.245], [4.015, 0.0, 4.245], [4.015, 4.015, 4.245], [6.025, 0.036, 5.654], [6.024, 4.044, 5.687], [2.002, -0.031, 5.718], [2.007, 3.968, 5.629], [6.014, 2.02, 7.089], [2.022, 5.914, 7.075], [6.038, 6.09, 7.077], [1.966, 2.021, 7.106], [4.028, 6.061, 8.481], [0.014, 5.93, 8.501], [4.004, 2.055, 8.527], [7.977, 2.026, 8.574], [0.877, 7.871, 9.629], [4.745, 4.15, 9.809], [3.509, 7.973, 9.936], [7.288, 4.154, 10.036], [1.922, 2.382, 10.968], [5.802, 1.662, 11.556], [6.144, 6.598, 12.089], [0.283, 0.028, 12.079], [3.935, 4.095, 12.28], [7.843, 3.868, 12.613], [3.016, 7.033, 13.087], [-0.033, 6.069, 13.688], [1.953, 4.187, 13.764], [4.011, 2.141, 13.899], [5.86, 0.086, 14.003], [0.768, 1.461, 14.694], [5.391, 4.844, 14.731], [3.881, 0.168, 15.722], [2.017, 6.177, 15.687], [5.925, 2.043, 15.822], [0.065, 4.202, 15.778], [7.043, 7.159, 16.621], [2.987, 3.192, 16.616], [-0.028, 2.139, 17.542], [4.009, 6.104, 17.463], [1.905, 0.226, 17.463], [6.001, 4.187, 17.571], [0.994, 5.18, 18.434], [4.955, 1.126, 18.459], [-0.041, 0.148, 19.398], [3.976, 4.201, 19.398], [1.985, 2.145, 19.397], [5.979, 6.187, 19.384], [2.963, 7.176, 20.264], [6.988, 3.156, 20.285], [3.96, 2.144, 21.212], [-0.022, 6.143, 21.182], [5.949, 0.163, 21.196], [1.988, 4.185, 21.211], [4.972, 5.191, 22.117], [0.931, 1.117, 22.124], [3.946, 0.162, 23.065], [-0.0, 4.132, 23.026], [5.98, 2.126, 23.092], [1.967, 6.196, 23.034], [6.945, 7.111, 23.984], [2.976, 3.108, 23.911]]}}, {"contact_face": "(111)", "contact_strains_percent": [4.2, 0.3], "area_angstrom2": 80.6, "formula": "Al20As46Ga20Ir30La18", "electron_barrier_eV": 0.92, "hole_barrier_eV": 0.82, "interface_energy_J_per_m2": 0.27, "rough_electron_barriers_at_the_semiconductors_upper_and_lower_faces_from_the_field_in_its_middle_eV": [0.77, 1.08], "k_mesh": [6, 2, 1], "largest_force_eV_per_angstrom": 0.117, "relaxation_settled": true, "thickest_mixed_layer_angstrom": 1.3, "contact_atoms": 48, "contact_atoms_over_3.6_angstrom_from_the_semiconductors": 24, "structure_from_the_learned_potential": {"lattice_angstrom": [[4.015, 4.015, 0.0], [-12.044, 8.029, 0.0], [3.833, 0.402, 36.435]], "species": ["La", "La", "La", "Ir", "Ir", "Ir", "La", "La", "La", "Ir", "As", "As", "As", "As", "As", "Ir", "Ir", "Ir", "Al", "Al", "Al", "Al", "Al", "As", "As", "As", "As", "As", "Ga", "Ga", "Ga", "Ga", "Ga", "As", "As", "As", "As", "As", "Al", "Al", "Al", "Al", "Al", "As", "As", "As", "As", "As", "Ga", "Ga", "Ga", "Ga", "Ga", "As", "As", "As", "As", "As", "Al", "Al", "Al", "Al", "Al", "As", "As", "As", "As", "As", "Ga", "Ga", "Ga", "Ga", "Ga", "As", "As", "As", "As", "As", "Al", "Al", "Al", "Al", "Al", "As", "As", "As", "As", "As", "Ga", "Ga", "Ga", "Ga", "Ga", "As", "As", "As", "As", "As", "La", "La", "La", "Ir", "Ir", "As", "La", "La", "La", "Ir", "Ir", "Ir", "Ir", "Ir", "Ir", "Ir", "Ir", "Ir", "La", "La", "La", "Ir", "Ir", "Ir", "La", "La", "La", "Ir", "Ir", "Ir", "Ir", "Ir", "Ir", "Ir", "Ir", "Ir"], "cartesian_positions_angstrom": [[-6.908, 7.426, -14.805], [-1.58, 6.083, -14.715], [-0.334, 0.766, -14.599], [-4.592, 5.09, -14.194], [0.522, 3.876, -14.086], [-6.036, 10.55, -13.934], [-9.272, 9.713, -13.389], [-3.741, 8.329, -13.417], [-2.498, 2.964, -13.384], [-5.966, 6.439, -12.163], [-6.498, 8.84, -11.994], [-8.438, 7.028, -11.968], [-0.293, 4.854, -11.92], [-11.478, 7.932, -11.699], [-3.674, 5.513, -11.935], [2.118, 4.204, -11.741], [-5.431, 3.709, -11.766], [0.05, 2.323, -11.529], [-6.095, 10.332, -10.046], [2.034, 2.6, -9.948], [-6.058, 5.435, -9.948], [-1.917, 1.75, -9.925], [-2.025, 6.416, -9.836], [-8.098, 5.939, -8.566], [-8.049, 10.013, -8.569], [0.065, 2.08, -8.517], [0.045, 6.069, -8.515], [-4.065, 6.006, -8.495], [-8.027, 7.979, -7.154], [-7.993, 12.014, -7.123], [-4.083, 8.017, -7.069], [0.009, 4.085, -7.076], [-3.977, 4.032, -7.055], [-10.017, 8.024, -5.687], [-2.02, 8.027, -5.681], [-6.067, 8.025, -5.658], [2.035, 4.023, -5.682], [-1.982, 4.019, -5.646], [-6.022, 10.037, -4.256], [-2.007, 6.022, -4.256], [-6.022, 6.022, -4.256], [-10.037, 10.037, -4.256], [-2.007, 2.007, -4.256], [-8.029, 6.022, -2.844], [0.0, 6.022, -2.844], [-4.015, 6.022, -2.844], [-8.029, 10.037, -2.844], [0.0, 2.007, -2.844], [-8.029, 8.029, -1.422], [-4.015, 4.015, -1.422], [-4.015, 8.029, -1.422], [0.0, 0.0, -1.422], [0.0, 4.015, -1.422], [-10.037, 8.029, 0.0], [-2.007, 8.029, 0.0], [-6.022, 8.029, 0.0], [2.007, 4.015, 0.0], [-2.007, 4.015, 0.0], [-6.022, 10.037, 1.411], [-2.007, 6.022, 1.411], [-6.022, 6.022, 1.411], [-10.037, 10.037, 1.411], [-2.007, 2.007, 1.411], [-8.029, 6.022, 2.822], [0.0, 6.022, 2.822], [-4.015, 6.022, 2.822], [-8.029, 10.037, 2.822], [0.0, 2.007, 2.822], [-8.029, 8.029, 4.245], [-4.015, 4.015, 4.245], [-4.015, 8.029, 4.245], [0.0, 0.0, 4.245], [0.0, 4.015, 4.245], [-10.031, 8.016, 5.68], [-2.025, 8.014, 5.679], [-6.033, 8.012, 5.707], [2.028, 4.044, 5.673], [-2.005, 4.011, 5.657], [-10.002, 10.052, 7.042], [-2.026, 5.996, 7.06], [-1.957, 2.04, 7.088], [-6.092, 5.984, 7.106], [-6.041, 10.031, 7.115], [-4.047, 5.869, 8.466], [0.083, 2.131, 8.468], [0.003, 6.011, 8.462], [-8.054, 10.095, 8.535], [-8.085, 5.997, 8.592], [-4.119, 7.838, 9.846], [0.068, 0.144, 9.864], [-8.064, 8.118, 9.987], [-3.992, 3.882, 9.972], [0.17, 4.122, 9.977], [-6.049, 7.715, 11.416], [-2.18, 7.585, 11.394], [-10.119, 8.154, 11.395], [2.255, 4.615, 11.476], [-1.851, 3.908, 11.447], [-8.358, 5.9, 12.444], [-4.022, 5.165, 12.93], [0.938, 2.616, 12.982], [-1.87, 2.341, 13.383], [-2.808, 7.877, 13.724], [-8.48, 8.872, 14.019], [-0.71, 5.643, 13.917], [-7.744, 11.769, 14.094], [-5.994, 7.196, 14.523], [-2.857, 3.571, 15.615], [-9.737, 10.16, 15.716], [1.737, 4.78, 15.635], [-4.1, 8.932, 15.843], [-0.293, 2.713, 15.635], [-3.408, 6.215, 15.772], [-9.003, 7.385, 15.873], [-5.433, 4.345, 15.849], [-6.856, 9.518, 15.943], [-0.835, 5.507, 17.332], [-11.638, 8.154, 17.448], [-6.251, 6.85, 17.733], [1.274, 3.257, 17.886], [-5.297, 9.926, 18.114], [-3.962, 4.661, 17.987], [-1.802, 2.419, 18.374], [-8.56, 9.094, 18.532], [-3.092, 7.725, 18.451], [0.856, 1.759, 20.195], [-5.841, 8.482, 20.344], [-4.394, 3.093, 20.129], [2.859, 3.725, 20.137], [-7.832, 6.494, 20.341], [-2.419, 5.086, 20.152], [0.236, 4.408, 20.093], [-10.507, 7.088, 20.24], [-5.088, 5.763, 20.295]]}, "structure_relaxed_in_r2scan": {"lattice_angstrom": [[4.015, 4.015, 0.0], [-12.044, 8.029, 0.0], [3.856, 0.351, 36.433]], "species": ["La", "La", "La", "Ir", "Ir", "Ir", "La", "La", "La", "Ir", "As", "As", "As", "As", "As", "Ir", "Ir", "Ir", "Al", "Al", "Al", "Al", "Al", "As", "As", "As", "As", "As", "Ga", "Ga", "Ga", "Ga", "Ga", "As", "As", "As", "As", "As", "Al", "Al", "Al", "Al", "Al", "As", "As", "As", "As", "As", "Ga", "Ga", "Ga", "Ga", "Ga", "As", "As", "As", "As", "As", "Al", "Al", "Al", "Al", "Al", "As", "As", "As", "As", "As", "Ga", "Ga", "Ga", "Ga", "Ga", "As", "As", "As", "As", "As", "Al", "Al", "Al", "Al", "Al", "As", "As", "As", "As", "As", "Ga", "Ga", "Ga", "Ga", "Ga", "As", "As", "As", "As", "As", "La", "La", "La", "Ir", "Ir", "As", "La", "La", "La", "Ir", "Ir", "Ir", "Ir", "Ir", "Ir", "Ir", "Ir", "Ir", "La", "La", "La", "Ir", "Ir", "Ir", "La", "La", "La", "Ir", "Ir", "Ir", "Ir", "Ir", "Ir", "Ir", "Ir", "Ir"], "cartesian_positions_angstrom": [[-6.938, 7.45, -14.797], [-1.548, 6.129, -14.817], [-0.313, 0.843, -14.589], [-4.597, 5.102, -14.264], [0.531, 3.972, -14.141], [-6.046, 10.57, -13.956], [-9.25, 9.746, -13.408], [-3.743, 8.311, -13.528], [-2.483, 3.002, -13.423], [-5.988, 6.422, -12.148], [-6.507, 8.844, -11.982], [-8.461, 7.012, -11.979], [-0.325, 4.968, -11.948], [-11.54, 7.995, -11.706], [-3.757, 5.491, -12.039], [2.063, 4.25, -11.772], [-5.41, 3.642, -11.761], [-0.0, 2.397, -11.718], [-6.126, 10.373, -10.03], [1.934, 2.657, -9.958], [-6.056, 5.404, -9.95], [-1.861, 1.754, -9.921], [-1.934, 6.348, -9.8], [-8.097, 5.936, -8.575], [-8.098, 10.029, -8.586], [0.063, 2.072, -8.447], [0.11, 6.04, -8.471], [-4.036, 5.968, -8.52], [-8.019, 7.986, -7.165], [-7.995, 12.01, -7.102], [-4.078, 7.992, -7.086], [0.019, 4.063, -7.028], [-3.976, 4.018, -7.044], [-10.005, 8.018, -5.687], [-2.024, 8.027, -5.681], [-6.062, 8.022, -5.666], [2.048, 4.021, -5.655], [-1.988, 4.023, -5.628], [-6.022, 10.037, -4.256], [-2.007, 6.022, -4.256], [-6.022, 6.022, -4.256], [-10.037, 10.037, -4.256], [-2.007, 2.007, -4.256], [-8.029, 6.022, -2.844], [0.0, 6.022, -2.844], [-4.015, 6.022, -2.844], [-8.029, 10.037, -2.844], [0.0, 2.007, -2.844], [-8.029, 8.029, -1.422], [-4.015, 4.015, -1.422], [-4.015, 8.029, -1.422], [0.0, 0.0, -1.422], [0.0, 4.015, -1.422], [-10.037, 8.029, 0.0], [-2.007, 8.029, 0.0], [-6.022, 8.029, 0.0], [2.007, 4.015, 0.0], [-2.007, 4.015, 0.0], [-6.022, 10.037, 1.411], [-2.007, 6.022, 1.411], [-6.022, 6.022, 1.411], [-10.037, 10.037, 1.411], [-2.007, 2.007, 1.411], [-8.029, 6.022, 2.822], [0.0, 6.022, 2.822], [-4.015, 6.022, 2.822], [-8.029, 10.037, 2.822], [0.0, 2.007, 2.822], [-8.029, 8.029, 4.245], [-4.015, 4.015, 4.245], [-4.015, 8.029, 4.245], [0.0, 0.0, 4.245], [0.0, 4.015, 4.245], [-10.034, 8.015, 5.673], [-2.025, 8.021, 5.664], [-6.035, 8.017, 5.692], [2.028, 4.042, 5.667], [-2.004, 4.015, 5.648], [-9.985, 10.048, 7.045], [-2.037, 6.007, 7.055], [-1.957, 2.043, 7.086], [-6.104, 5.989, 7.101], [-6.038, 10.031, 7.119], [-4.056, 5.898, 8.442], [0.09, 2.12, 8.46], [-0.001, 6.04, 8.446], [-8.046, 10.068, 8.551], [-8.088, 5.998, 8.589], [-4.126, 7.851, 9.864], [0.071, 0.127, 9.868], [-8.056, 8.079, 10.024], [-4.011, 3.921, 9.959], [0.166, 4.136, 9.932], [-6.053, 7.632, 11.435], [-2.19, 7.49, 11.374], [-10.125, 8.127, 11.412], [2.235, 4.678, 11.431], [-1.833, 3.96, 11.427], [-8.534, 5.869, 12.713], [-4.022, 5.117, 12.955], [0.962, 2.639, 12.898], [-1.866, 2.376, 13.371], [-2.816, 7.874, 13.679], [-8.381, 8.904, 14.04], [-0.72, 5.594, 13.948], [-7.778, 11.863, 14.119], [-6.031, 7.084, 14.516], [-2.841, 3.635, 15.549], [-9.775, 10.158, 15.626], [1.791, 4.806, 15.648], [-4.09, 8.96, 15.81], [-0.294, 2.724, 15.649], [-3.382, 6.248, 15.753], [-8.996, 7.443, 15.893], [-5.455, 4.213, 15.886], [-6.773, 9.571, 15.869], [-0.817, 5.506, 17.304], [-11.615, 8.142, 17.483], [-6.211, 6.889, 17.697], [1.204, 3.217, 17.829], [-5.221, 9.908, 18.099], [-3.969, 4.667, 17.948], [-1.789, 2.41, 18.334], [-8.529, 9.094, 18.48], [-3.09, 7.76, 18.47], [0.936, 1.783, 20.15], [-5.918, 8.492, 20.297], [-4.452, 3.083, 20.048], [2.867, 3.74, 20.089], [-7.814, 6.544, 20.298], [-2.406, 5.147, 20.07], [0.28, 4.449, 20.009], [-10.454, 7.104, 20.284], [-5.065, 5.758, 20.264]]}}, {"contact_face": "(311)", "contact_strains_percent": [4.2, -5.7], "area_angstrom2": 48.4, "formula": "Al12As25Ga12Ir20La14", "electron_barrier_eV": 0.36, "hole_barrier_eV": 1.37, "interface_energy_J_per_m2": 0.4, "rough_electron_barriers_at_the_semiconductors_upper_and_lower_faces_from_the_field_in_its_middle_eV": [0.52, 0.21], "k_mesh": [6, 4, 1], "largest_force_eV_per_angstrom": 0.061, "relaxation_settled": true, "thickest_mixed_layer_angstrom": 2.0, "contact_atoms": 34, "contact_atoms_over_3.6_angstrom_from_the_semiconductors": 22, "structure_from_the_learned_potential": {"lattice_angstrom": [[4.015, 4.015, 0.0], [-8.029, 4.015, 0.0], [-0.848, 1.075, 37.287]], "species": ["La", "Ir", "Ir", "Ir", "La", "Ir", "La", "La", "La", "As", "As", "As", "Al", "Al", "Al", "As", "As", "As", "Ga", "Ga", "Ga", "As", "As", "As", "Al", "Al", "Al", "As", "As", "As", "Ga", "Ga", "Ga", "As", "As", "As", "Al", "Al", "Al", "As", "As", "As", "Ga", "Ga", "Ga", "As", "As", "As", "Al", "Al", "Al", "As", "As", "As", "La", "Ga", "As", "Ga", "Ga", "La", "Ir", "Ir", "Ir", "La", "Ir", "Ir", "Ir", "Ir", "La", "La", "Ir", "La", "Ir", "Ir", "Ir", "La", "Ir", "La", "Ir", "Ir", "Ir", "La", "Ir"], "cartesian_positions_angstrom": [[-4.354, 2.349, -15.923], [-3.392, 5.412, -15.48], [0.454, 3.48, -15.275], [-1.486, 1.557, -15.274], [-6.62, 4.608, -15.164], [-1.946, 3.952, -14.062], [0.183, 5.811, -12.79], [-4.038, 6.052, -12.852], [-0.078, 2.109, -12.48], [-5.978, 4.007, -11.654], [-2.093, 4.06, -11.48], [2.047, 3.995, -11.308], [-2.006, 6.1, -10.0], [-5.966, 5.965, -9.915], [-2.047, 2.002, -9.856], [-3.972, 6.015, -8.536], [0.019, 2.004, -8.551], [-4.062, 2.035, -8.52], [0.001, 4.017, -7.1], [-4.02, 8.031, -7.094], [-4.005, 4.028, -7.065], [-6.025, 4.02, -5.683], [2.006, 4.017, -5.69], [-1.996, 4.008, -5.68], [-2.007, 6.022, -4.256], [2.007, 2.007, -4.256], [-2.007, 2.007, -4.256], [0.0, 6.022, -2.844], [-4.015, 6.022, -2.844], [0.0, 2.007, -2.844], [-4.015, 4.015, -1.422], [0.0, 0.0, -1.422], [0.0, 4.015, -1.422], [-6.022, 4.015, 0.0], [2.007, 4.015, 0.0], [-2.007, 4.015, 0.0], [-2.007, 6.022, 1.411], [2.007, 2.007, 1.411], [-2.007, 2.007, 1.411], [0.0, 6.022, 2.822], [-4.015, 6.022, 2.822], [0.0, 2.007, 2.822], [-4.015, 4.015, 4.245], [0.0, 0.0, 4.245], [0.0, 4.015, 4.245], [-6.022, 4.071, 5.639], [1.999, 3.938, 5.705], [-2.003, 4.024, 5.713], [-1.844, 1.936, 7.038], [-2.014, 6.134, 7.026], [-6.034, 5.955, 7.187], [0.05, 5.819, 8.408], [-3.998, 6.025, 8.543], [0.03, 1.987, 8.693], [-1.98, 3.994, 9.64], [3.255, 4.027, 9.92], [-4.912, 3.004, 10.394], [-3.662, 6.04, 11.277], [0.943, 5.229, 11.638], [-6.353, 4.835, 12.15], [2.725, 3.715, 12.294], [-3.437, 3.671, 12.311], [-1.431, 5.58, 12.35], [-0.614, 2.8, 12.933], [-3.777, 6.034, 13.796], [-2.152, 4.34, 14.833], [-0.118, 0.414, 14.788], [1.842, 2.415, 14.785], [-5.275, 3.479, 15.082], [0.972, 5.25, 14.736], [-0.508, 2.727, 16.098], [-3.774, 6.005, 16.842], [-6.867, 5.101, 17.162], [-0.867, 5.121, 17.226], [-2.893, 3.088, 17.228], [2.051, 4.2, 17.628], [-5.265, 3.48, 18.407], [-0.515, 2.749, 19.27], [-3.576, 1.787, 19.624], [-5.677, 5.91, 19.551], [-7.684, 3.912, 19.549], [-2.713, 4.945, 19.772], [2.035, 4.212, 21.067]]}, "structure_relaxed_in_r2scan": {"lattice_angstrom": [[4.015, 4.015, 0.0], [-8.029, 4.015, 0.0], [-0.862, 1.052, 37.295]], "species": ["La", "Ir", "Ir", "Ir", "La", "Ir", "La", "La", "La", "As", "As", "As", "Al", "Al", "Al", "As", "As", "As", "Ga", "Ga", "Ga", "As", "As", "As", "Al", "Al", "Al", "As", "As", "As", "Ga", "Ga", "Ga", "As", "As", "As", "Al", "Al", "Al", "As", "As", "As", "Ga", "Ga", "Ga", "As", "As", "As", "Al", "Al", "Al", "As", "As", "As", "La", "Ga", "As", "Ga", "Ga", "La", "Ir", "Ir", "Ir", "La", "Ir", "Ir", "Ir", "Ir", "La", "La", "Ir", "La", "Ir", "Ir", "Ir", "La", "Ir", "La", "Ir", "Ir", "Ir", "La", "Ir"], "cartesian_positions_angstrom": [[-4.397, 2.432, -15.919], [-3.383, 5.438, -15.48], [0.443, 3.604, -15.341], [-1.534, 1.599, -15.335], [-6.671, 4.676, -15.173], [-1.919, 3.942, -14.07], [0.224, 5.752, -12.841], [-4.032, 5.999, -12.829], [-0.08, 2.099, -12.486], [-5.985, 3.988, -11.592], [-2.069, 4.022, -11.428], [2.072, 3.97, -11.276], [-1.992, 6.049, -9.99], [-5.969, 5.936, -9.901], [-2.061, 1.999, -9.853], [-3.97, 6.001, -8.515], [0.011, 1.996, -8.536], [-4.059, 2.025, -8.49], [0.002, 4.006, -7.102], [-4.022, 8.021, -7.102], [-4.005, 4.019, -7.064], [-6.03, 4.019, -5.673], [2.006, 4.015, -5.679], [-1.996, 4.008, -5.666], [-2.007, 6.022, -4.256], [2.007, 2.007, -4.256], [-2.007, 2.007, -4.256], [0.0, 6.022, -2.844], [-4.015, 6.022, -2.844], [0.0, 2.007, -2.844], [-4.015, 4.015, -1.422], [0.0, 0.0, -1.422], [0.0, 4.015, -1.422], [-6.022, 4.015, 0.0], [2.007, 4.015, 0.0], [-2.007, 4.015, 0.0], [-2.007, 6.022, 1.411], [2.007, 2.007, 1.411], [-2.007, 2.007, 1.411], [0.0, 6.022, 2.822], [-4.015, 6.022, 2.822], [0.0, 2.007, 2.822], [-4.015, 4.015, 4.245], [0.0, 0.0, 4.245], [0.0, 4.015, 4.245], [-6.022, 4.063, 5.62], [2.0, 3.937, 5.679], [-2.001, 4.026, 5.681], [-1.855, 1.944, 7.013], [-2.006, 6.125, 7.022], [-6.026, 5.948, 7.169], [0.07, 5.8, 8.401], [-3.993, 6.022, 8.516], [0.014, 2.006, 8.634], [-1.971, 4.012, 9.677], [3.283, 4.038, 9.91], [-4.867, 3.008, 10.453], [-3.673, 6.06, 11.322], [0.93, 5.268, 11.65], [-6.336, 4.783, 12.266], [2.706, 3.724, 12.276], [-3.413, 3.698, 12.372], [-1.448, 5.57, 12.38], [-0.573, 2.771, 13.003], [-3.764, 6.062, 13.817], [-2.145, 4.341, 14.849], [-0.111, 0.433, 14.831], [1.851, 2.418, 14.835], [-5.234, 3.464, 15.141], [0.948, 5.253, 14.725], [-0.531, 2.738, 16.175], [-3.784, 6.051, 16.863], [-6.827, 5.141, 17.171], [-0.892, 5.16, 17.231], [-2.93, 3.128, 17.23], [2.045, 4.225, 17.614], [-5.294, 3.495, 18.465], [-0.528, 2.766, 19.26], [-3.564, 1.8, 19.6], [-5.689, 5.942, 19.571], [-7.721, 3.919, 19.564], [-2.717, 4.948, 19.788], [2.013, 4.208, 21.062]]}}], "notes_on_the_results": {"notes": ["in cells 1 and 2 the two interfaces together are rich in the semiconductor's anions, as the search could choose among a face's endings and add atoms; a real contact with fewer to draw on could have another barrier", "in 2 of its 3 cells the two crystals have mixed, so the interface isn't abrupt: the barrier there is that of the mixed layer found, and not of the contact's own crystal and face, and the interface energy includes the heat of that reaction, as far as this thin cell and short search let it go", "the search could add or remove atoms at the chemical potentials given, as if from a reservoir, and the interface energy includes what that gained; had the two crystals been their only source, with pure elements left over or the alloy's proportions shifted, the same cells would give 1.09 J/m², or less if those elements reacted in turn", "along (001) this ordered alloy is a stack of pure planes, and the search tried only three of each face's four endings, so which parent compound's layer meets the contact, and a surplus of up to a plane, may come from that limit or from only a slight preference"]}, "run_times": ["structure search with the learned potential PET-MAD, 3 runs (83 to 134 atoms): 345 to 839 s each on 16 vCPUs (AMD EPYC).", "r²SCAN relaxation in our DFT code, 3 runs (83 to 134 atoms): 142 to 363 s each on 16 vCPUs (AMD EPYC).", "r²SCAN single point in our DFT code (119 atoms): 716 s on 16 vCPUs (AMD EPYC).", "r²SCAN single point in our DFT code, 2 runs (83 to 134 atoms): 129 to 267 s each on 16 vCPUs (AMD EPYC)."]}